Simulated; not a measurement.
{"formula": "InGaP2", "space_group": "P-4m2", "property": "vacancy", "of": {"defect": "P vacancy", "charge": 0}, "method": {"name": "r²SCAN supercell, relaxed in a fixed cell", "program": "dft", "known_error": "In 25 pure metals the vacancy's energy was 0.3 eV from the measured one on average and up to 1.1 eV off, and five vacancies other than O's in compounds with a gap were 0.2 to 1.1 eV too low; no alloy or metallic compound was checked, and of magnetic compounds only two oxides, whose O vacancies were 0.3 and 0.9 eV too high."}, "notes": ["It is in a supercell of 64 atoms that repeats every 11.4 Å.", "In the compound the chemical potential of P is at most its element's, and wherever it is lower, the vacancy costs less by as much.", "Only the neutral defect was calculated, though in a crystal with a gap a charged one may cost less.", "The remaining notes are on the crystal's structure and ground state.", "The gap in r²SCAN is typically 20 to 30% too narrow, by our tests."], "caution": "The crystal's structure or ground state is in some doubt; see the notes after the results.", "structure": {"cell": {"a": 4.002, "c": 5.718}, "sites": [["In", "1a", 0, 0, 0], ["Ga", "1c", 0.5, 0.5, 0.5], ["P", "2g", 0, 0.5, 0.2714]], "relaxed_in": "r²SCAN", "starting_structure": "an ordered model of a disordered alloy, made by putting other elements into a structure from the Materials Project or the Crystallography Open Database and relaxing it with the learned potential PET-OMat"}, "values": {"formation_energy_with_its_atom_put_in_its_element_eV": 3.14, "the_same_with_no_atom_moved_eV": 3.77, "element_as": "black P (space group Cmce; measured enthalpies start from red P or else from white P, which lies higher)", "change_of_net_moment_muB": null}, "ground_state": {"method": "r²SCAN", "program": "dft", "energy_above_hull_meV_per_atom": 29, "magnetic_order": "none"}, "notes_on_the_results": {"notes": ["Relaxing moves the nearest atoms: 2 Ga by 0.06 Å outwards on average; 2 In by 0.50 Å inwards on average. The only distance that shortens by 0.4 Å or more, to under 3.6 Å, is In–In, from 4.00 to 3.10 Å.", "It has no moment in this cell, where both spins share an odd number of electrons equally, though a lone vacancy would have at least one unpaired. The crystal's gap in r²SCAN is 1.36 eV, and the vacancy leaves 1.0 electrons in it, about 1.0 eV above the valence band, and 1.0 empty states in it, about 1.0 eV above the valence band. Further empty levels lie down to about 0.1 eV under the conduction band.", "A learned potential (PET-OMat) gave DFT its first guess, and found no other low minimum by pushing the atoms around this vacancy. From the undistorted crystal, DFT reached the same energy.", "The remaining notes are on the crystal's structure and ground state.", "Another structure of this formula, one from Alexandria in space group I-42d, lies 17 meV per atom below the crystal."]}, "run_times": {"this_property": ["The learned potential PET-OMat, relaxations of a supercell with a vacancy (63 atoms, 1 defect position): 31 s on 16 vCPUs (AMD EPYC).", "r²SCAN relaxation in a fixed cell, 3 runs (4 k-points): from 28 s (63 atoms, 7 steps) to 32 s (64 atoms, 5 steps) on 16 vCPUs, summing to 89 s.", "r²SCAN single point, 5 runs (63 atoms): from 23 s (4 k-points, spin-polarised) to 36 s (3×3×3 k-mesh) on 16 vCPUs (AMD EPYC), summing to 2.4 min.", "r²SCAN single point, 3 runs: from 5 s (4 atoms, 64 k-points) to 35 s (63 atoms, 4 k-points) on 4 vCPUs (AMD EPYC), summing to 47 s.", "Together these used 73 vCPU-minutes.", "Its runs, timed or not, include those on the perfect crystal, but not any shared ones behind its element's energy."]}}